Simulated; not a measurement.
{"formula": "La2NBr2F", "space_group": "Ibam", "property": "point defect", "of": {"defect": "O on F's site"}, "method": {"name": "HSE06 supercell at one k-point, with the atoms held where r²SCAN left them after a search in PBEsol, and corrected for its size", "program": "VASP 6.6.1, with our DFT code for the band gap and the permittivities, and pydefect 0.10.1 for the correction", "known_error": "Only two deep acceptors' levels were checked, which were 0.06 and 0.13 eV deeper than measured; it binds localised holes less deeply than our study in r²SCAN, by up to 2 eV in the widest gaps."}, "notes": ["Charges from +1 to −1 were calculated, in a supercell of 60 atoms whose images lie 12.0 Å apart. There, at one mean-value k-point, away from Γ, VASP relaxed eight defect structures with PBEsol, and then, with r²SCAN, the best at each charge that the defect held. A relaxation stops, often at its first step in the second functional, once it is predicted to gain under 4 meV more in the first or 8 meV in the second, and that gain is counted. One that runs out of steps may have up to 50 meV left. The size correction (after Kumagai and Oba) uses a static permittivity of 12.2 to 18.1 by axis.", "Only the nearest neighbours are listed, so longer bonds may be left out.", "The remaining notes are on the crystal's structure and ground state.", "The gap of a halide in r²SCAN is typically 25 to 35% too narrow, by our tests."], "caution": "Some of these results are doubtful; see the notes after them.", "values": {"host_band_gap_eV": 3.76, "stable_charges": [0, -1], "further_charges_may_be_stable": true, "transition_levels": [{"charges": "0/-1", "above_valence_band_eV": 0.56, "below_conduction_band_eV": 3.2}]}, "structure": {"cell": {"a": 6.016, "b": 14.862, "c": 5.983}, "sites": [["La", "8j", 0.2154, 0.0838, 0], ["N", "4a", 0, 0, 0.25], ["Br", "8j", 0.2323, 0.3193, 0], ["F", "4b", 0.5, 0, 0.25]], "relaxed_in": "r²SCAN", "starting_structure": "a calculated one, made by putting other elements into a structure from the Materials Project or the Crystallography Open Database and relaxing it with the learned potential PET-OMat"}, "ground_state": {"method": "r²SCAN", "program": "our DFT code", "energy_above_hull_meV_per_atom": 0, "magnetic_order": "none"}, "notes_on_the_results": {"notes": ["VASP then ran HSE06 on two of the defect's structures and on the perfect cell, with the atoms held. Those are the states that were stable in r²SCAN or might become so, and the hybrid hasn't tested any other charge. The valence-band top is the perfect cell's highest level, moved by r²SCAN's step from its k-point to the true top, and the gap of 3.8 eV is HSE06's by our DFT code.", "As the Fermi level rises through the gap, the defect's charge goes from 0 to −1. (0/−1) lies 0.56 eV above the valence-band top and 3.20 eV below the conduction-band bottom. No positive state was found to be stable in the gap (but no starting structure put a second hole into the first one's distortion).", "Counting from the valence-band top, the study from r²SCAN's energies, in the same gap, has (0/−1) at 0.81 eV. That study's energy at a charge of 0 isn't plain r²SCAN's, whose self-interaction tends to spread a carrier. The trapped hole's energy is taken from its orbital, as calculated in the same structure without that carrier.", "At a charge of −1, it has 4 La at 2.44 Å, 2 N at 3.01 Å and 2 F at 3.04 Å, where F had 4 La at 2.59 Å, 2 F at 2.99 Å and 2 N at 3.01 Å. At a charge of 0, with one unpaired electron and 77% of the atoms' spin on two N, it has 4 La at 2.40 to 2.48 Å, 2 N at 3.03 Å and 2 F at 3.04 Å, where F had 4 La at 2.59 Å, 2 F at 2.99 Å and 2 N at 3.01 Å.", "With self-interaction taken out, the study in r²SCAN traps a hole 0.81 eV from the valence-band top, at a charge of 0. Methods can differ by half an eV or more on such a carrier, even on one structure.", "Much of the conduction-band bottom lies on La, whose 4f levels r²SCAN misplaces, so the defect's levels are less sure than usual.", "HSE06 often makes so wide a gap too narrow, by a few tenths of an eV or, in the widest, by over 2 eV, so levels may lie further from one edge or both than is given, and one just inside the true gap may be missed."]}, "run_times": {"this_property": ["Our DFT code, r²SCAN single point (12 atoms, 32 k-points): 9 s on 4 vCPUs (Intel Xeon).", "Our DFT code, HSE06 single point with band energies (12 atoms, 32 k-points, bands at 1 k-point): 82 s on 16 vCPUs (Intel Xeon).", "Our DFT code, r²SCAN single point with band energies (12 atoms, 64 k-points, bands at 4 k-points): 17 s on 4 vCPUs (Intel Xeon).", "Our DFT code, r²SCAN DFPT Γ-point phonons, permittivity and Born charges with their ground state (12 atoms, 32 k-points, further k-points of its own for the field's response): 37 s on 16 vCPUs (Intel Xeon).", "pydefect, finite-size charge corrections, 12 runs: 1 to 3 s each on 4 vCPUs, summing to 28 s.", "Its runs, timed or not, include those on the perfect crystal, and the semilocal search for the defect's structures."]}}